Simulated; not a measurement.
{"formula": "TlScMo2O8", "space_group": "P-3m1", "property": "surface energy and band edges", "of": {"face": "(1 0 -1 3)", "terminations": ["O, with Tl at 1.33 Å, Mo at 1.54 Å, 2 O at 1.68 Å, O at 2.08 Å, O at 2.22 Å, Sc at 2.44 Å and O at 2.80 Å beneath it as cut", "O, with Mo at 1.55 Å, 2 O at 1.68 Å, O at 2.08 Å, O at 2.22 Å, Sc at 2.44 Å and O at 2.80 Å beneath it as cut"]}, "method": {"name": "r²SCAN on a slab", "program": "dft"}, "notes": ["The cut isn't flat, but goes round some atoms.", "The cut breaks 14.3 Tl–O (2.97 to 3.36 Å) and 2.0 Sc–O (2.09 Å) bonds per nm², for the two new faces together.", "The slab's two sides differ, so its energy and stress are their means, and any pair of numbers is in the order of the terminations.", "The slab is bare and stoichiometric. A learned potential (PET-OMat) chose its cut.", "The values leave out spin–orbit coupling.", "The remaining notes are on the crystal's structure and ground state.", "A real form can lie above another if it is made at high pressure or temperature. DFT can also misrank two forms, as r²SCAN puts rutile above anatase, and hcp Co above bcc.", "In a wide-gap oxide of Ti, V, Nb, Ta, Mo or W, the gap in r²SCAN is typically 0 to 15% below the measured edge of absorption, by our tests."], "caution": "Some of these results are doubtful; see the notes after them.", "structure": {"cell": {"a": 5.815, "c": 7.42}, "sites": [["Tl", "1a", 0, 0, 0], ["Sc", "1b", 0, 0, 0.5], ["Mo", "2d", "1/3", "2/3", 0.2545], ["O", "2d", "1/3", "2/3", 0.0225], ["O", "6i", 0.1658, 0.8342, 0.3311]], "relaxed_in": "r²SCAN", "starting_structure": "a calculated one from the Materials Project", "slab": {"atoms": 96, "thickness_A": 17.8, "surface_cell": {"a": 5.82, "b": 17.08, "gamma": 80.2}}}, "values": {"mean_surface_energy_J_per_m2": null, "ionisation_energy_eV": null, "electron_affinity_eV": null}, "ground_state": {"method": "r²SCAN", "program": "dft", "energy_above_hull_meV_per_atom": 7, "magnetic_order": "none"}, "notes_on_the_results": {"notes": ["As cut, the slab has an electric field inside, from a polar cut or from charge that passes between its sides, and it wasn't relaxed. Another termination of this face needn't have one. Such a field tilts a slab's levels, and makes its energy depend on its thickness. So its figures are unreliable, and none is given as a value.", "The remaining notes are on the crystal's structure and ground state.", "The crystal lies 7 meV per atom above another structure of this formula, one from the Materials Project in space group Pnma."], "on_the_method": {"known_error": "None applies, since it gives no value."}}, "run_times": {"this_property": ["The learned potential PET-OMat, first guess at the structure, which DFT may not use (12 atoms): 11 s on 4 vCPUs (AMD EPYC).", "The learned potential PET-OMat, screening and relaxations of candidate slabs, 4 runs (at most 128 atoms): from 2.7 min (1 face) to 11 min (12 faces) on 16 vCPUs (AMD EPYC), summing to 22 min.", "r²SCAN relaxation in a fixed cell, 6 runs (cell with vacuum): from 26 s (48 atoms, 6 k-points, 6 steps) to 62 s (72 atoms, 6 k-points, 11 steps) on 16 vCPUs (AMD EPYC), summing to 3.6 min.", "r²SCAN single point, 8 runs (cell with vacuum): from 12 s (36 atoms, 12 k-points) to 88 s (96 atoms, 8 k-points) on 16 vCPUs (AMD EPYC), summing to 4.0 min.", "r²SCAN single point, 6 runs: from 11 s (12 atoms, 72 k-points) to 24 s (48 atoms, 3 k-points, cell with vacuum) on 4 vCPUs (AMD EPYC), summing to 1.7 min.", "r²SCAN single point with band energies, 3 runs (cell with vacuum): from 34 s (48 atoms, 12 k-points, bands at 22 k-points) to 80 s (72 atoms, 8 k-points, bands at 18 k-points) on 16 vCPUs (AMD EPYC), summing to 3.1 min.", "r²SCAN single point with band energies (12 atoms, 36 k-points, bands at 1 k-point): 7 s on 4 vCPUs (AMD EPYC).", "HSE06 single point with band energies (12 atoms, 36 k-points, bands at 2 k-points): 16 s on 16 vCPUs (AMD EPYC).", "HSE06 single point, 3 runs (cell with vacuum): from 36 s (36 atoms, 6 k-points) to 69 s (48 atoms, 6 k-points) on 16 vCPUs (AMD EPYC), summing to 2.5 min.", "Together these used 9.6 vCPU-hours.", "These runs were for 4 cuts of its faces together."]}}